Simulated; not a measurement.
{"material": "amorphous Ti₀.₉Sc₀.₁O₁.₉₅ on GaN", "family": "amorphous insulators on GaN and silicon carbide", "design": {"channel": "GaN", "host": "Ti", "guest": "Sc", "share": 0.1, "nitrogen": 0}, "what": "one cell of amorphous Ti₀.₉Sc₀.₁O₁.₉₅", "formula": "Sc4Ti32O70", "method": "Quenched from the melt with the learned potential PET-MAD, which also gave the vibrations, and relaxed with its cell in r²SCAN (our DFT code). The gap with vibrations is from one snapshot, so its difference from the gap at rest is noisy. A gap is at Γ. It passes over one filled level for every 20 anions, and up to as many empty ones that are spread over fewer than ten atoms. The number of empty levels that are passed over is 0 in r²SCAN, 0 in HSE06, and in dielectric-dependent PBE0 0 at rest and 1 in the snapshot. So those four gaps may not all end on the same level. With no empty level passed over in each, and the same filled ones, the gaps would be 3.36, 4.58, 5.11 and 4.91 eV. Our DFT code is version 0.2.0, and VASP is version 6.6.1, in our patched build r10. PET-MAD gives forces in two ways, as the gradient of its energy and by a quicker direct prediction, which needn't agree with it. This cell was quenched with the gradient, and the glasses in the method's own check against measurements with the direct forces. The optical permittivity is from r²SCAN in VASP.", "check_against_measurements": {"summary": "Barriers for holes were compared with 18 photoemission values from three groups, mostly of simple oxides on GaN. A change of insulator within one group's values was 0.63 eV off, against 1.03 eV for predicting no change, but among the metal oxides alone it was hardly better than predicting no change. Barriers for electrons failed the same check (1.6 eV off, no better than no change), and oxynitrides, the interface's own dipole and the other properties are unchecked.", "properties": {"barrier for holes": {"bar": "missed, with an error in a change of 0.63 eV, where 0.5 was allowed and predicting no change gives 1.03", "least_change_taken_as_resolved": "0.65 eV"}}, "failed": {"barrier for electrons": "an error in a change of 1.63 eV, against a bar of 0.50 and 1.60 for predicting no change"}}, "known_limit": "Against 12 measured cases on GaN and SiC, ten of this method's conduction edges were within about 0.8 eV, as often high as low. MgO's was about 3 eV too low, and that of an oxide of Al and Ti 1.5 eV too high. So a change in the barrier for electrons between insulators was no better than predicting none.", "caveats": ["By our own rule, a cell is partly crystallised if its cations' strongest Bragg peak is over half a perfect crystal's. Glassy ones have 0.15 to 0.4 of it, and some lie between.", "The hybrid's gaps of these glasses can miss those of real films by about 2 eV either way. Silica's is 9.9 eV against a measured 8.9 (Afanas'ev and Stesmans, 2000), and MgO's barriers on GaN are 2.3 eV for holes and 0.1 for electrons, against a measured 1.2 and 2.8 (Supardan and colleagues, 2019)."], "quench_ps": 14.1, "partly_crystallised": false, "density_g_cm3": 3.28, "optical_permittivity_zz": 4.433, "gap_ev": {"r2scan": 3.359, "hse06": 4.578, "dielectric_dependent_pbe0": 5.108, "dielectric_dependent_pbe0_with_vibrations": 4.92}, "cations": {"Sc": {"anions_around": 6.0, "median_bond_angstrom": 2.112}, "Ti": {"anions_around": 5.188, "median_bond_angstrom": 1.913}}, "largest_force_left_ev_angstrom": 0.045, "structure_from_learned_potential": {"lattice_angstrom": [[11.343, 0.0, 0.0], [0.0, 11.343, 0.0], [0.0, 0.0, 11.343]], "sites_fractional": [["O", 0.4706, 0.172, 0.8916], ["Ti", 0.3471, 0.1565, 0.9842], ["O", 0.41, 0.7967, 0.1571], ["O", 0.8392, 0.4132, 0.436], ["Ti", 0.1809, 0.438, 0.9926], ["Ti", 0.3867, 0.184, 0.3107], ["Ti", 0.7918, 0.8214, 0.1903], ["Ti", 0.7279, 0.3959, 0.556], ["Ti", 0.9406, 0.4701, 0.3267], ["Ti", 0.7546, 0.1194, 0.1218], ["O", 0.6549, 0.7054, 0.7873], ["O", 0.1737, 0.8378, 0.0089], ["O", 0.8453, 0.0356, 0.7], ["O", 0.384, 0.1886, 0.4789], ["O", 0.9577, 0.2174, 0.5617], ["O", 0.737, 0.7074, 0.0783], ["O", 0.4094, 0.0025, 0.0204], ["Ti", 0.0721, 0.1464, 0.9178], ["O", 0.8532, 0.8553, 0.8955], ["O", 0.4546, 0.7948, 0.4224], ["O", 0.3117, 0.3359, 0.9891], ["O", 0.218, 0.6994, 0.2025], ["O", 0.6904, 0.8002, 0.4818], ["Ti", 0.5, 0.7939, 0.8016], ["O", 0.4833, 0.9488, 0.7754], ["O", 0.5835, 0.371, 0.517], ["O", 0.7395, 0.3115, 0.7107], ["O", 0.5751, 0.0253, 0.4958], ["O", 0.8425, 0.9568, 0.1248], ["O", 0.491, 0.2063, 0.6689], ["O", 0.3312, 0.5723, 0.6709], ["O", 0.7226, 0.5604, 0.594], ["Ti", 0.2811, 0.7419, 0.0512], ["Ti", 0.1682, 0.8907, 0.556], ["Ti", 0.7433, 0.7483, 0.9175], ["O", 0.2712, 0.7838, 0.6139], ["O", 0.2477, 0.0992, 0.2956], ["O", 0.1023, 0.3904, 0.4368], ["O", 0.0274, 0.8215, 0.4738], ["Ti", 0.8618, 0.1941, 0.6933], ["O", 0.5147, 0.7303, 0.6363], ["Ti", 0.8862, 0.6023, 0.0713], ["O", 0.0781, 0.3025, 0.993], ["O", 0.8664, 0.783, 0.3279], ["O", 0.5908, 0.8467, 0.9363], ["O", 0.8535, 0.5546, 0.224], ["O", 0.3451, 0.347, 0.3075], ["Ti", 0.5679, 0.1973, 0.4917], ["Sc", 0.0585, 0.7617, 0.2997], ["O", 0.5093, 0.4535, 0.119], ["Ti", 0.9338, 0.3422, 0.0666], ["Ti", 0.3736, 0.3737, 0.1445], ["Ti", 0.9287, 0.9164, 0.7573], ["O", 0.7752, 0.1414, 0.2758], ["O", 0.6428, 0.868, 0.2467], ["Ti", 0.5745, 0.9001, 0.4049], ["Ti", 0.3755, 0.6779, 0.5622], ["O", 0.8411, 0.7921, 0.6469], ["Ti", 0.505, 0.9361, 0.1496], ["O", 0.2224, 0.8447, 0.3847], ["O", 0.251, 0.596, 0.9804], ["Ti", 0.3241, 0.1639, 0.6226], ["Ti", 0.3293, 0.7589, 0.3133], ["O", 0.9914, 0.4449, 0.6665], ["O", 0.7959, 0.436, 0.0382], ["O", 0.6255, 0.025, 0.0682], ["Ti", 0.6898, 0.7077, 0.6232], ["Ti", 0.8663, 0.8438, 0.4838], ["O", 0.3209, 0.616, 0.4095], ["O", 0.0043, 0.1474, 0.3394], ["Sc", 0.2142, 0.4859, 0.3366], ["O", 0.096, 0.0872, 0.075], ["O", 0.0635, 0.9229, 0.225], ["Ti", 0.2447, 0.6193, 0.8066], ["Ti", 0.5555, 0.0179, 0.9076], ["O", 0.0109, 0.9995, 0.8831], ["Sc", 0.013, 0.9111, 0.0451], ["Ti", 0.0716, 0.3374, 0.5825], ["Ti", 0.104, 0.0752, 0.2389], ["O", 0.2466, 0.0291, 0.5849], ["O", 0.9572, 0.7429, 0.1182], ["O", 0.168, 0.4693, 0.831], ["O", 0.3944, 0.2066, 0.1407], ["Ti", 0.5952, 0.2474, 0.7885], ["O", 0.6711, 0.1142, 0.8397], ["O", 0.8515, 0.6229, 0.9], ["Ti", 0.6368, 0.3897, 0.0377], ["O", 0.3677, 0.7363, 0.87], ["O", 0.6544, 0.2482, 0.0937], ["O", 0.7381, 0.2101, 0.5146], ["O", 0.5874, 0.3744, 0.8862], ["Sc", 0.9966, 0.5422, 0.8124], ["O", 0.973, 0.3529, 0.2169], ["O", 0.971, 0.2193, 0.8011], ["O", 0.0594, 0.5837, 0.3362], ["O", 0.8765, 0.1927, 0.041], ["O", 0.2257, 0.1375, 0.8756], ["O", 0.4639, 0.0001, 0.2825], ["O", 0.2284, 0.4569, 0.1577], ["Ti", 0.8609, 0.1469, 0.412], ["O", 0.1031, 0.6769, 0.7822], ["O", 0.2132, 0.2745, 0.6382], ["O", 0.0114, 0.506, 0.0121], ["O", 0.0629, 0.9078, 0.6753], ["O", 0.8489, 0.9962, 0.4594], ["O", 0.5489, 0.2081, 0.3386]]}, "structure_after_r2scan": {"lattice_angstrom": [[11.169, -0.011, 0.227], [-0.011, 11.41, -0.375], [0.227, -0.375, 11.266]], "sites_fractional": [["O", 0.4823, 0.1639, 0.8919], ["Ti", 0.3442, 0.1467, 0.9776], ["O", 0.4179, 0.7956, 0.1516], ["O", 0.8385, 0.372, 0.4261], ["Ti", 0.1901, 0.4367, 0.9881], ["Ti", 0.3785, 0.1827, 0.309], ["Ti", 0.8004, 0.8348, 0.2005], ["Ti", 0.7282, 0.3873, 0.5625], ["Ti", 0.9376, 0.4735, 0.3376], ["Ti", 0.7632, 0.1202, 0.1151], ["O", 0.6662, 0.6903, 0.7823], ["O", 0.1843, 0.8343, 0.0054], ["O", 0.8705, 0.006, 0.6659], ["O", 0.3654, 0.2011, 0.4823], ["O", 0.9339, 0.214, 0.5701], ["O", 0.7385, 0.7142, 0.0927], ["O", 0.4186, 0.999, 0.0056], ["Ti", 0.0657, 0.139, 0.9247], ["O", 0.8487, 0.8439, 0.8915], ["O", 0.4642, 0.7979, 0.4108], ["O", 0.3177, 0.3308, 0.9833], ["O", 0.2192, 0.7033, 0.1981], ["O", 0.6935, 0.8202, 0.5016], ["Ti", 0.5111, 0.78, 0.7979], ["O", 0.5147, 0.9343, 0.7663], ["O", 0.5763, 0.3808, 0.5367], ["O", 0.7379, 0.3146, 0.714], ["O", 0.5491, 0.0378, 0.4909], ["O", 0.8532, 0.9643, 0.1297], ["O", 0.4722, 0.2187, 0.676], ["O", 0.3243, 0.5682, 0.6527], ["O", 0.7457, 0.5571, 0.5671], ["Ti", 0.2887, 0.7381, 0.0492], ["Ti", 0.1764, 0.8931, 0.5611], ["Ti", 0.7399, 0.7398, 0.9247], ["O", 0.291, 0.7898, 0.6044], ["O", 0.2376, 0.0976, 0.3158], ["O", 0.0865, 0.3989, 0.4403], ["O", 0.0256, 0.8697, 0.4785], ["Ti", 0.8439, 0.1702, 0.7074], ["O", 0.5273, 0.7117, 0.6291], ["Ti", 0.8815, 0.6039, 0.0848], ["O", 0.0812, 0.3041, 0.9843], ["O", 0.8685, 0.8002, 0.3395], ["O", 0.5875, 0.8321, 0.941], ["O", 0.8509, 0.5563, 0.239], ["O", 0.3307, 0.3469, 0.3082], ["Ti", 0.5469, 0.211, 0.495], ["Sc", 0.0594, 0.7712, 0.3082], ["O", 0.5095, 0.4447, 0.1343], ["Ti", 0.9407, 0.3479, 0.071], ["Ti", 0.3675, 0.3684, 0.1466], ["Ti", 0.9373, 0.8966, 0.7544], ["O", 0.7656, 0.1665, 0.2662], ["O", 0.6456, 0.8878, 0.2516], ["Ti", 0.5861, 0.9041, 0.4149], ["Ti", 0.3844, 0.6722, 0.553], ["O", 0.8542, 0.7823, 0.6435], ["Ti", 0.5115, 0.9362, 0.1359], ["O", 0.2246, 0.8389, 0.3891], ["O", 0.2651, 0.5887, 0.9763], ["Ti", 0.307, 0.1785, 0.6288], ["Ti", 0.337, 0.7548, 0.3087], ["O", 0.9709, 0.4423, 0.6735], ["O", 0.7976, 0.4333, 0.0484], ["O", 0.6419, 0.0173, 0.0503], ["Ti", 0.707, 0.7004, 0.6176], ["Ti", 0.8611, 0.8854, 0.4959], ["O", 0.3278, 0.6151, 0.3969], ["O", 0.9958, 0.1608, 0.3378], ["Sc", 0.2072, 0.487, 0.3403], ["O", 0.1089, 0.0872, 0.0757], ["O", 0.0687, 0.9256, 0.2263], ["Ti", 0.2482, 0.6087, 0.8013], ["Ti", 0.5682, 0.0183, 0.8971], ["O", 0.0063, 0.9917, 0.8898], ["Sc", 0.0244, 0.9064, 0.0471], ["Ti", 0.0484, 0.3348, 0.5794], ["Ti", 0.1025, 0.0789, 0.2431], ["O", 0.2395, 0.0358, 0.5974], ["O", 0.9593, 0.7452, 0.1262], ["O", 0.1713, 0.4618, 0.8268], ["O", 0.3725, 0.2006, 0.1373], ["Ti", 0.591, 0.2536, 0.7849], ["O", 0.6866, 0.1199, 0.81], ["O", 0.8482, 0.6121, 0.9135], ["Ti", 0.6378, 0.3845, 0.0425], ["O", 0.3716, 0.7285, 0.8591], ["O", 0.6551, 0.2396, 0.0748], ["O", 0.7125, 0.2091, 0.5187], ["O", 0.5823, 0.3785, 0.8921], ["Sc", 0.9968, 0.535, 0.8242], ["O", 0.9906, 0.3668, 0.219], ["O", 0.9537, 0.1995, 0.8086], ["O", 0.055, 0.5937, 0.3486], ["O", 0.8938, 0.1914, 0.0432], ["O", 0.2246, 0.1316, 0.8687], ["O", 0.4526, 0.0215, 0.2531], ["O", 0.229, 0.4608, 0.157], ["Ti", 0.8456, 0.1745, 0.4061], ["O", 0.1043, 0.6676, 0.7927], ["O", 0.1862, 0.2801, 0.6431], ["O", 0.0142, 0.5073, 0.0184], ["O", 0.0848, 0.874, 0.696], ["O", 0.8186, 0.0177, 0.4336], ["O", 0.5372, 0.2211, 0.34]]}, "run_times": ["r²SCAN and HSE06 on the channel's crystal in our DFT code (4 atoms): 11 s on 16 vCPUs (Intel Xeon).", "melt and quench of the insulator on the channel with PET-MAD, 10 runs (289 atoms): 731 to 1,846 s each on 16 vCPUs (AMD EPYC, Intel Xeon).", "r²SCAN relaxation of the stack in our DFT code, 10 runs (379 atoms): 341 to 1,014 s each on 16 vCPUs (AMD EPYC, Intel Xeon).", "melt, quench and vibrations of the glass with PET-MAD, on its energy's gradient, 6 runs (106 atoms): 3,785 to 3,989 s each on 4 vCPUs (AMD EPYC).", "r²SCAN relaxation of the glass in our DFT code, 6 runs (106 atoms): 157 to 917 s each on 16 vCPUs (AMD EPYC, Intel Xeon).", "levels of the glass in our DFT code, once with HSE06 and twice with dielectric-dependent PBE0, 6 runs (106 atoms): 268 to 999 s each on 16 vCPUs (AMD EPYC, Intel Xeon)."]}